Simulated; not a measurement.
{"formula": "SrCaCe2As4", "space_group": "P2/m", "property": "band gap", "method": {"name": "HSE06, without phonons or spin–orbit coupling, but for the values that name the coupling", "program": "dft", "known_error": "In our three tests on gaps that end in an empty f level, HSE06 without spin–orbit coupling lay 0 to 1.1 eV above the measured optical gap."}, "notes": ["Coordinates of k are in the reciprocal axes of the conventional cell.", "The remaining notes are on the crystal's structure and ground state.", "r²SCAN leaves the 4f electron of trivalent Ce at the Fermi level, which can make an insulator a metal. A partly filled 4f shell has several states in r²SCAN, and a calculation can end in one that is up to 0.1 eV per atom above the lowest."], "caution": "The crystal's structure or ground state is in some doubt; see the notes after the results.", "structure": {"cell": {"a": 7.357, "b": 4.269, "c": 7.393, "beta": 109.58}, "sites": [["Sr", "1a", 0, 0, 0], ["Ca", "1f", 0, 0.5, 0.5], ["Ce", "1e", 0.5, 0.5, 0], ["Ce", "1g", 0.5, 0, 0.5], ["As", "2m", 0.2709, 0, 0.7534], ["As", "2n", 0.275, 0.5, 0.2618]], "relaxed_in": "r²SCAN+rVV10", "starting_structure": "a calculated one from the Alexandria database"}, "values": {"band_gap_eV": 1.07, "gap_type": "indirect, but nearly direct", "valence_top_at": "Γ", "conduction_bottom_at": "zone-boundary point k = (0.5, 0.5, −0.5)", "least_direct_gap_eV": 1.08, "least_direct_gap_at": "Γ", "band_gap_with_spin_orbit_eV": 0.99}, "ground_state": {"method": "r²SCAN+rVV10", "program": "dft", "energy_above_hull_meV_per_atom": 9, "band_gap_eV": 0.7, "magnetic_order": "none"}, "notes_on_the_results": {"notes": ["The gap with spin–orbit coupling is HSE06's, less the 0.08 eV that the coupling takes from the gap in r²SCAN on this structure.", "The remaining notes are on the crystal's structure and ground state.", "Its Ce comes out tetravalent, with no moment, which is doubtful in a compound without N, O, F or Cl: in our tests Ce was trivalent in all 30 such compounds that had a gap and a measured structure, though most of their formulas ask for that. So the real crystal, if it exists, may have moments on Ce, and then a narrower gap or none, whatever the method's usual error."]}, "run_times": {"this_property": ["HSE06 single point with band energies (8 atoms, 80 k-points, bands at 5 k-points): 5.1 min on 16 vCPUs (Intel Xeon).", "r²SCAN single point, 2 runs (8 atoms): 19 s (48 k-points) and 23 s (168 k-points) on 4 vCPUs (Intel Xeon).", "r²SCAN single point with band energies (8 atoms, 120 k-points, bands at 192 k-points): 14 s on 16 vCPUs (Intel Xeon).", "r²SCAN single point with band energies (8 atoms, 120 k-points, bands at 26 k-points): 25 s on 4 vCPUs (Intel Xeon).", "r²SCAN+SOC single point with band energies (8 atoms, 80 k-points, with a search for the band edges over many further k-points): 18 s on 16 vCPUs (Intel Xeon).", "Together these used 95 vCPU-minutes.", "Of these, the runs added for a study of the band edges with spin–orbit coupling (methods run: r²SCAN, r²SCAN+SOC) used 13 vCPU-minutes.", "A calculation may also rest on runs that weren't added for it."]}}